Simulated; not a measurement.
{"formula": "BaLaBiO4", "space_group": "Imma", "property": "effective masses", "method": {"name": "r²SCAN without spin–orbit coupling or phonons, as the bare bands' conductivity masses, averaged over each edge's carriers at 300 K", "program": "The DFT code and BoltzTraP2 26.3.1", "known_error": "Without spin–orbit coupling, masses in compounds of Tl, Pb, Bi, Po or At can be far off, and in our tests on two lead chalcogenides were about four times the measured ones or more."}, "notes": ["A carrier's mass is the harmonic mean over directions.", "The distance to the next band is the least at one k-point, among the states within 0.1 eV of the edge.", "Spin–orbit coupling on its heavy atoms can change the masses markedly.", "Coordinates of k are in the reciprocal axes of the conventional cell.", "The remaining notes are on the crystal's structure and ground state.", "With spin–orbit coupling a gap in r²SCAN is usually too narrow, so it needn't be nearer the real one than the gap without."], "structure": {"cell": {"a": 7.265, "b": 7.474, "c": 10.318}, "sites": [["Ba", "4e", 0, 0.25, 0.6239], ["La", "4a", 0, 0, 0], ["Bi", "4c", 0.25, 0.25, 0.25], ["O", "8h", 0, 0.035, 0.2354], ["O", "8i", 0.2142, 0.25, 0.018]], "relaxed_in": "r²SCAN", "starting_structure": "a calculated one from the Alexandria database"}, "values": {"electron_mass_mₑ": 0.77, "electron_masses_by_direction_mₑ": {"along a": 0.37, "along b": 1.1, "along c": 4.2}, "electron_density_of_states_mass_mₑ": 1.7, "effective_density_of_conduction_states_at_300_K_per_cm3": 5.4e+19, "conduction_bottom_at": "zone-boundary point k = (0, 0.5, 0.5)", "distance_to_the_next_conduction_band_eV": 0.98, "hole_mass_mₑ": 1.3, "hole_masses_by_direction_mₑ": {"along c": 1.0, "along a": 1.4, "along b": 1.6}, "hole_density_of_states_mass_mₑ": 2.4, "effective_density_of_valence_states_at_300_K_per_cm3": 9.2e+19, "valence_top_at": "zone-boundary point k = (0.5, 0, 0.5)", "distance_to_the_next_valence_band_eV": 0.3}, "ground_state": {"method": "r²SCAN", "program": "dft", "energy_above_hull_meV_per_atom": 111, "magnetic_order": "none"}, "notes_on_the_results": {"notes": ["The remaining notes are on the crystal's structure and ground state.", "Without spin–orbit coupling, a wide gap in r²SCAN of an oxide of Bi is typically within about 10% of the measured edge of absorption."]}, "run_times": {"this_property": ["r²SCAN single point with band energies (14 atoms, 45 k-points, bands at 38 k-points): 20 s on 4 vCPUs (AMD EPYC).", "r²SCAN single point with band energies, 5 runs (14 atoms, 45 k-points): from 16 s (bands at 255 k-points) to 28 s (bands at 257 k-points) on 16 vCPUs (AMD EPYC), summing to 1.8 min.", "BoltzTraP2, band interpolation and Boltzmann transport (14 atoms, 3 bands, 756 irreducible k-points): 18 s on 4 vCPUs (AMD EPYC).", "Together these used 31 vCPU-minutes."]}}